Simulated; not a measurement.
{"formula": "SrPtAuGa2", "space_group": "P4/nmm", "property": "optical response and colour of a metal", "method": {"name": "r²SCAN", "program": "dft", "known_error": "In our tests on 21 metals, its reflectance near 633 nm missed the measured one by 4 percentage points in the median, but by 19 to 28 in copper, TiN and AuAl₂, and in an earlier test by 38 in VN."}, "notes": ["The spectrum is that of independent particles, without local fields or spin–orbit coupling. The free electrons' damping isn't calculated, but taken as 0.1 eV. The transitions between bands are smeared by 0.1 eV, and their lifetimes, which would smooth peaks and dips, are left out.", "A reflectance is a flat surface's at normal incidence, and the colour is that of its mirror reflection in daylight. They and ε are means over polarisations. The film is free-standing and has that mean ε, and the sunlight is AM1.5G. The sphere is far smaller than the wavelength, and a value for a range is a mean over photon energy.", "r²SCAN puts the filled d bands of Au too high, so any transitions from them begin too low, in a true metal by some tenths of an eV.", "The lowest plasmon is taken as the first energy at which ε₁ rises through zero with an ε₂ under 2, or under 5 if that zero is sharp. The strongest peak of energy loss can lie far higher. Over 8 eV ε₁ often grazes zero, so the plasmon can be many eV wide, and another zero could have counted. Its energy hasn't been tested against measurement."], "structure": {"origin_choice": 2, "cell": {"a": 4.503, "c": 10.157}, "sites": [["Sr", "2c", 0.25, 0.25, 0.2524], ["Pt", "2c", 0.25, 0.25, 0.6208], ["Au", "2a", 0.75, 0.25, 0], ["Ga", "2b", 0.75, 0.25, 0.5], ["Ga", "2c", 0.25, 0.25, 0.8654]], "relaxed_in": "r²SCAN", "starting_structure": "a calculated one from the Open Quantum Materials Database"}, "values": {"unscreened_plasma_energy_of_free_electrons_eV": 4.9, "least_unscreened_plasma_energy_over_polarisations_eV": 3.83, "polarisation_of_plasmon_and_onset": "across c", "lowest_plasmon_eV": 11.96, "interband_onset_eV": null, "reflectance_percent": {"450 nm": 67, "550 nm": 66, "633 nm": 68, "650 nm": 68}, "permittivity_at_633_nm": {"ε1": -12, "ε2": 16}, "interband_ε2": {"0.5 eV": 71, "0.75 eV": 57, "1 eV": 36, "1.25 eV": 28, "1.5 eV": 28, "2 eV": 15, "3 eV": 5.2, "5 eV": 5.0}, "plasmonic_quality_−ε1/ε2_at_633_nm": 0.74, "colour_CIELAB": {"L*": 86, "a*": 0, "b*": 1, "C*": 1}, "sunlight_absorbed_by_an_opaque_piece_percent": 31, "daylight_through_a_10_nm_film_percent": 29, "width_of_hyperbolic_range_eV": 0.0, "absorption_of_a_small_sphere_in_water_um2_per_um3": {"400 to 700 nm": 25, "700 to 1350 nm": 4.5}, "mean_interband_ε2_from_800_to_2500_nm": 42}, "ground_state": {"method": "r²SCAN", "program": "dft", "energy_above_hull_meV_per_atom": 0, "magnetic_order": "none"}, "notes_on_the_results": {"notes": ["The free electrons' plasma energy is 4.90 eV (5.3 across c and 3.8 along c). The plasmon is given for light polarised across c, where the crystal conducts best. That polarisation's ε₁ first rises through zero at 4.31 eV, but with an ε₂ of 4.3 that is too damped to count as a plasmon. With such a loss a zero counts only if its width is under a fifth of its energy, and this one's width is 1.93 eV. The lowest zero that is sharp, or has little loss, is the plasmon at 11.96 eV.", "Up to 8 eV, the mean ε₂ of the transitions between bands has a local peak of 5.6 at 5.4 eV. For light polarised across c, the ε₂ of the transitions between bands is already over 1 at 0.3 eV, the lowest energy that is looked at, so no onset is given. A clear window, in which it stays under 1 just above the plasmon, is looked for only where the plasmon lies under 5 eV.", "At 633 nm, by axis, ε is −7.9 + 17i across c and −20 + 13i along c. Depending on the polarisation, it reflects 62% across c and 79% along c, a contrast of 17 points.", "Between 0.5 and 5 eV, a small sphere of it in water absorbs with its most prominent peak at 3.92 eV, where its cross-section for each volume is 76 μm² per μm³ and ε is −1.1 + 3.4i for the polarisation that absorbs most. The sphere's plasmon needs ε₁ near −3.5 and a small ε₂.", "From 5.47 eV to 6.01 eV, ε₁ is negative for one polarisation and positive for another, and that is the widest of several such stretches. But to count as hyperbolic it has to be larger in size than ε₂ in both, and no such range is 0.05 eV wide. Within that stretch it comes nearest at 5.76 eV, where ε is −0.28 + 5.0i across c and 0.72 + 6.0i along c."]}, "run_times": {"this_property": ["r²SCAN single point with independent-particle optics (10 atoms, 294 k-points, 147-point k-mesh for the optics, 158 bands, k·p interpolation between the k-points): 89 s on 4 vCPUs (AMD EPYC)."]}}